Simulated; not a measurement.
{"formula": "Rb2Mg5As4", "space_group": "Cmcm", "property": "point defect", "of": {"defect": "interstitial As"}, "method": {"name": "r²SCAN+rVV10 supercell at one k-point, searched from several starting structures in PBEsol, corrected for its size, and set against HSE06's band edges", "program": "VASP 6.6.1, with our DFT code for the band edges and the permittivity, and pydefect 0.10.1 for the correction", "known_error": "This sort of defect wasn't checked systematically, but donors' levels deeper than 0.1 eV were 0.4 eV from measured ones on average, and anion vacancies' 0.6 eV, and localised holes were up to 0.8 eV too deep; formation energies were 0.5 eV off for Schottky and Frenkel pairs, nearly all in halides, and a like calculation of neutral oxygen vacancies was 0.8 eV off."}, "notes": ["Charges from +3 to −3 were calculated, in a supercell of 66 atoms whose images lie 12.2 Å apart. There, at one mean-value k-point, away from Γ, VASP relaxed 24 defect structures with PBEsol, and then, with r²SCAN+rVV10, the best at each charge that the defect held. A relaxation stops, often at its first step in the second functional, once it is predicted to gain under 4 meV more in the first or 8 meV in the second, and that gain is counted. One that runs out of steps may have up to 50 meV left. The size correction (after Kumagai and Oba) uses a static permittivity of 11.1 to 12.8 by axis.", "Only its likeliest places were calculated, so a lower one may have been missed. Only the nearest neighbours are listed, so longer bonds may be left out.", "The remaining notes are on the crystal's structure and ground state.", "The gap in r²SCAN+rVV10 is typically 20 to 30% too narrow, by our tests."], "caution": "Some of these results are doubtful; see the notes after them.", "structure": {"cell": {"a": 12.218, "b": 7.332, "c": 12.309}, "sites": [["Rb", "8e", 0.2123, 0, 0], ["Mg", "4c", 0, 0.0061, 0.25], ["Mg", "8f", 0, 0.3588, 0.6093], ["Mg", "8g", 0.1441, 0.3741, 0.25], ["As", "8f", 0, 0.2726, 0.0964], ["As", "8g", 0.1567, 0.7452, 0.25]], "relaxed_in": "r²SCAN+rVV10", "starting_structure": "a guess, made by putting other elements into another crystal's structure, and relaxing or resizing it with learned potentials"}, "values": {"host_band_gap_eV": 2.1, "stable_charges": [1, 0, -1], "transition_levels": [{"charges": "+1/0", "above_valence_band_eV": null, "below_conduction_band_eV": null}, {"charges": "0/-1", "above_valence_band_eV": 1.24, "below_conduction_band_eV": 0.87, "kind": "hole localised at the defect"}], "formation_energy_with_fermi_level_at_valence_band_top_eV": {"+1": 1.49, "0": 1.92, "-1": 3.16}, "formation_energy_with_fermi_level_in_mid_gap_eV": 1.92, "growth_for_these_energies": {"favours_the_defect": "most", "chemical_potentials_from_elements_at_0_K_eV": {"As": -0.1}, "in_equilibrium_with": ["solid Mg₃As₂ from the Materials Project", "solid Rb₃As₇ from the Materials Project"]}, "opposite_growth": {"chemical_potentials_from_elements_at_0_K_eV": {"As": -2.05}, "in_equilibrium_with": ["elemental Mg", "solid RbMgAs (structure by analogy)"], "adds_to_formation_energy_eV": 1.94}, "unpaired_electrons": {"+1": 0, "0": 1, "-1": 0}, "capture_of_a_carrier": {"charge_before": 0, "captures": "electron", "zero_phonon_line_eV": 0.87, "relaxation_energy_eV": 0.34, "mean_phonon_energy_meV": 32, "huang_rhys_factor": 10.7, "classical_barrier_to_nonradiative_capture_eV": 0.21, "emission_peak_if_radiative_eV": 0.53, "emission_width_at_300_K_eV": 0.33}}, "ground_state": {"method": "r²SCAN+rVV10", "program": "our DFT code", "energy_above_hull_meV_per_atom": 0, "magnetic_order": "none"}, "notes_on_the_results": {"notes": ["Aligned by the mean electrostatic potential, HSE06's valence-band top lies 0.23 eV below r²SCAN+rVV10's, and its conduction-band bottom 0.08 eV below r²SCAN+rVV10's, whose gap is 1.95 eV with the supercell's settings. Unless it is said below, a deep level stays put while those edges move, so its depth changes by that edge's shift.", "The level (+1/0) isn't settled, since if the localised hole comes out too deep, it comes out too near the valence band. The crossing (+1/−1) doesn't depend on that, and lies 0.84 eV above the valence-band top. At the level (0/−1) the hole is localised on and around one As (one with 4 Mg and 2 Rb neighbours). Its energy is taken from the orbital that it empties, in the distorted cell with that orbital filled, since r²SCAN would spread it out, and moves with the valence-band top from r²SCAN to HSE06.", "At a charge of −1, it has 1 As at 2.42 Å and 4 Mg at 2.50 to 2.77 Å, and one As atom has moved 1.2 Å away from it. At a charge of +1, it has 3 As at 2.56 to 3.10 Å, 3 Mg at 2.60 to 2.82 Å and 1 Rb at 3.09 Å. At a charge of 0 the defect has the localised hole. 31% of its orbital is on one As, with 30% on another As nearby. The first As's 4 bonds to Mg, of 2.50 to 2.80 Å, lengthen by between 0.04 and 0.15 Å, and its 2 bonds to Rb, of 3.06 to 3.23 Å, lengthen by 0.01 Å.", "From its element at 0 K, whatever else that would form, it costs 0.10 eV less.", "At a charge of 0 the defect can capture an electron from the conduction-band bottom, which frees 0.87 eV. The atoms then move, by 2.0 amu^½ Å in mass-weighted distance, and give 0.34 eV to phonons, so the emission peaks at 0.53 eV. Of that relaxation, 0.10 eV is the correction for the cell's size, mostly for the ions' polarisation beyond it. The motion and its forces are only those within the cell. By the forces that set off that motion, the phonons' mean energy is 32 meV, and so the Huang–Rhys factor is 11. That makes the band 0.24 eV wide at half its height in the cold, and 0.33 eV at 300 K. The two states' parabolas cross 0.21 eV up, which is the classical barrier to capture without light. Any error in HSE06's gap passes into these energies. Stiff modes rule the phonons' mean energy, so the Huang–Rhys factor is a lower bound. In our tests in GaN, this method's emission peaks were 0.15 to 0.9 eV too low.", "These further numbers aren't settled. A state at a charge of +2 isn't counted, since this method can't put a further, loosely held hole on the same footing as the trapped first one. If it is counted, then by r²SCAN+rVV10's own states, at +3, +2, +1, 0, −1 and −3, without the trapped one, (+2/+1) lies 0.05 eV above the valence-band top.", "These numbers aren't settled, and are only for information. Counted from the valence-band top, the runs put the level (+1/0) at 0.44 eV.", "With the Fermi level at the valence-band top, the formation energy is 10.01 eV at a charge of −3. By these runs that charge is never stable, and in a larger cell the defect may not keep it."]}, "run_times": {"this_property": ["Our DFT code, r²SCAN single point (22 atoms, 16 k-points): 16 s on 4 vCPUs (Intel Xeon).", "Our DFT code, r²SCAN single point (22 atoms, 81 k-points): 9 s on 16 vCPUs (AMD EPYC).", "Our DFT code, r²SCAN single point with band energies, 2 runs (22 atoms, 16 k-points): 6 s (bands at 17 k-points) and 18 s (bands at 43 k-points) on 16 vCPUs.", "Our DFT code, r²SCAN single point with band energies, 2 runs (22 atoms): 28 s (16 k-points, bands at 8 k-points) and 37 s (32 k-points, bands at 4 k-points) on 4 vCPUs (Intel Xeon).", "Our DFT code, HSE06 single point with band energies (22 atoms, 24 k-points, bands at 1 k-point): 1.9 min on 32 vCPUs (Intel Xeon).", "Our DFT code, r²SCAN DFPT Γ-point phonons, permittivity and Born charges with their ground state (22 atoms, 32 k-points, further k-points of its own for the field's response): 2.5 min on 16 vCPUs (AMD EPYC).", "pydefect, finite-size charge corrections, 33 runs: 2 to 3 s each on 4 vCPUs, summing to 74 s.", "Its runs, timed or not, include those on the perfect crystal, and any on an element, but not those behind its hull of competing phases."]}}